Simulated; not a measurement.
{"formula": "Ag2SnSe3", "space_group": "Imm2", "property": "core-level shift in X-ray photoemission", "of": {"line": "Ag 3d", "reference": "silver, in space group 225"}, "method": {"name": "r²SCAN without spin–orbit coupling, with a core electron lifted to the Fermi level on one atom in a supercell of 48 atoms, and the valence electrons relaxed (ΔSCF). Our own script subtracts the reference crystal's result", "program": "VASP 6.6.1", "known_error": "In our tests on 43 lines of metals it missed the measured shifts by 0.3 eV on average, and Pd's and Pt's in intermetallics were about 0.6 too high."}, "notes": ["A positive shift is a higher binding energy than the reference's. The initial-state part is from the level's depth in the ground state, and the screening part is positive where the hole is screened less well than in the reference. Satellites, vibrations and surfaces are left out.", "The level's depth is from the crystal's own cell, and the screening part from two runs of the supercell with the same settings, with the hole and without. There the hole's atom is a species of its own, and the others may have softer PAW files.", "The reference was calculated at its measured structure.", "The remaining notes are on the crystal's structure and ground state.", "r²SCAN+rVV10 puts Cu's and Ag's filled d levels too high, so such a compound's gap is typically 0.6 to 1.1 eV too narrow, and can close."], "caution": "Some of these results are doubtful; see the notes after them.", "structure": {"cell": {"a": 4.216, "b": 12.638, "c": 6.156}, "sites": [["Ag", "4d", 0, 0.3357, 0], ["Sn", "2a", 0, 0, 0.0338], ["Se", "2b", 0, 0.5, 0.2707], ["Se", "4d", 0, 0.1679, 0.2512]], "relaxed_in": "r²SCAN+rVV10", "starting_structure": "a calculated one from the Open Quantum Materials Database"}, "values": {"binding_energy_from_the_fermi_level_eV": 367.87, "binding_energy_shift_eV": -0.43, "initial_state_part_eV": -1.17, "screening_part_eV": 0.74, "counted_from": "the Fermi level", "reference_counted_from": "the Fermi level"}, "ground_state": {"method": "r²SCAN+rVV10", "program": "our DFT code", "energy_above_hull_meV_per_atom": 34, "magnetic_order": "none"}, "notes_on_the_results": {"notes": ["The supercell has few carriers with which to screen the hole, and its Fermi level rises by 0.3 eV, so the energy may be too high by up to that much.", "The remaining notes are on the crystal's structure and ground state.", "Another structure of this formula, one built by analogy in space group Cc, lies 16 meV per atom below the crystal."]}, "run_times": {"this_property": ["VASP, r²SCAN ground state with its core levels, 2 runs: 19 s (1 atom, 23×23×23 k-mesh) and 88 s (6 atoms, 540 k-points) on 16 vCPUs (AMD EPYC).", "VASP, r²SCAN ΔSCF core-level binding energy from a ground state and a core-hole run, 2 runs: 3.0 min (27 atoms, 4×4×4 k-mesh) and 7.1 min (48 atoms, 3×3×3 k-mesh) on 16 vCPUs (AMD EPYC).", "Together these used 3.2 vCPU-hours.", "Its runs, timed or not, include those on its reference."]}}